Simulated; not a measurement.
{"formula": "HgCd2Te2Se", "space_group": "Cmc2_1", "property": "point defect", "of": {"defect": "F on Se's site"}, "method": {"name": "HSE06 supercell at one k-point, with the atoms held where r²SCAN+rVV10 left them after a search in PBEsol, and corrected for its size", "program": "VASP 6.6.1, with our DFT code for the band gap and the permittivities, and pydefect 0.10.1 for the correction"}, "notes": ["Charges from +1 to −1 were calculated, in a supercell of 48 atoms whose images lie 10.8 Å apart. There, at one mean-value k-point, away from Γ, VASP relaxed 13 defect structures with PBEsol, and then, with r²SCAN+rVV10, the best at each charge that the defect held. A relaxation stops, often at its first step in the second functional, once it is predicted to gain under 4 meV more in the first or 8 meV in the second, and that gain is counted. One that runs out of steps may have up to 50 meV left. The size correction (after Kumagai and Oba) uses a static permittivity of 12.6 to 13.7 by axis.", "Only the nearest neighbours are listed, so longer bonds may be left out.", "A shallow level's depth isn't the hybrid's own, since the model takes its mass and permittivity from the study in r²SCAN.", "The remaining notes are on the crystal's structure and ground state.", "Without spin–orbit coupling, a narrow gap in r²SCAN+rVV10 of a compound of Sb, Te, Hg or Tl can be too wide as well as too narrow.", "With spin–orbit coupling a gap in r²SCAN+rVV10 is usually too narrow, so it needn't be nearer the real one than the gap without."], "structure": {"cell": {"a": 13.528, "b": 7.801, "c": 7.404}, "sites": [["Hg", "4a", 0, 0.1631, 0], ["Cd", "8b", 0.158, 0.3232, 0.4751], ["Te", "8b", 0.1656, 0.3336, 0.8561], ["Se", "4a", 0, 0.1575, 0.361]], "relaxed_in": "r²SCAN+rVV10", "starting_structure": "a calculated one from the Alexandria database"}, "values": {"host_band_gap_eV": 1.01, "stable_charges": [1, 0], "transition_levels": [{"charges": "+1/0", "above_valence_band_eV": 1.01, "below_conduction_band_eV": 0.0, "kind": "shallow donor"}]}, "ground_state": {"method": "r²SCAN+rVV10", "program": "our DFT code", "energy_above_hull_meV_per_atom": 35, "magnetic_order": "none"}, "notes_on_the_results": {"notes": ["VASP then ran HSE06 on three of the defect's structures and on the perfect cell, with the atoms held. Those are the states that were stable in r²SCAN or might become so, and the hybrid hasn't tested any other charge. The valence-band top is the perfect cell's highest level, moved by r²SCAN's step from its k-point to the true top, and the gap of 1.0 eV is HSE06's by our DFT code. These values leave out spin–orbit coupling, which narrows the ground state's gap by 0.19 eV.", "As the Fermi level rises through the gap, the defect's charge goes from +1 to 0. (+1/0) is shallow: no deeper state of its electron was found, and a hydrogen-like model with a calculated band mass of 0.082 free-electron masses binds it by under 0.01 eV. No negative state was found to be stable in the gap (though the crossing (+1/−1) lies only 0.09 eV inside the conduction band).", "Counting from the valence-band top, the study from r²SCAN+rVV10's energies, in the same gap, has (+1/−1) at 0.83 eV.", "At a charge of +1, it has 2 Cd at 2.20 Å, where Se had 2 Cd at 2.64 Å and 2 Hg at 2.67 to 2.70 Å (of which 2 Hg are now 3.47 to 3.67 Å away), and lies 0.6 Å off the site."], "on_the_method": {"known_error": "Twenty donors' levels were 0.13 eV from measured ones on average, but the eight deeper than 0.1 eV were 0.3 off and the worst 1.2."}}, "run_times": {"this_property": ["Our DFT code, r²SCAN single point, 2 runs (12 atoms): 14 s (3×3×3 k-mesh) and 35 s (5×5×5 k-mesh) on 4 vCPUs (AMD EPYC).", "Our DFT code, r²SCAN single point with band energies (12 atoms, 72 k-points, bands at 76 k-points): 23 s on 16 vCPUs (AMD EPYC).", "Our DFT code, r²SCAN single point with band energies (12 atoms, 72 k-points, bands at 4 k-points): 23 s on 4 vCPUs (AMD EPYC).", "Our DFT code, HSE06 single point (12 atoms, 36 k-points): 2.3 min on 16 vCPUs (AMD EPYC).", "Our DFT code, r²SCAN single point with band energies (12 atoms, 60 k-points, bands at 4 k-points): 24 s on 4 vCPUs (AMD EPYC).", "Our DFT code, r²SCAN DFPT Γ-point phonons, permittivity and Born charges with their ground state (12 atoms, 5×5×5 k-mesh, further k-points of its own for the field's response): 3.7 min on 16 vCPUs (AMD EPYC).", "pydefect, finite-size charge corrections, 13 runs: 2 to 3 s each on 4 vCPUs (AMD EPYC), summing to 27 s.", "Its runs, timed or not, include those on the perfect crystal, and the semilocal search for the defect's structures."]}}